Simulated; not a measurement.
{"what": "The least recoil energy that knocks H off a surface, as in sputtering and in the ion step of plasma atomic layer etching", "surface": "α-cristobalite SiO₂(101) with 4.9 OCH₃ per nm²", "kick": "It's given to the H atom, along the outward normal.", "series": "Other records change the material, its ending, the modifier, its coverage, the kicked atoms or the angle.", "method": "Born–Oppenheimer molecular dynamics in plane-wave PAW DFT, with r²SCAN in VASP, a cutoff of 400 eV and no dipole correction. It has Γ alone, Gaussian smearing of 0.08 eV, whose free energy it follows, and the PAW files C, H, O and Si.", "search": "The kicked atoms are given one common velocity, and the rest start still, at 0 K. Velocity Verlet moves them on VASP's forces, with no thermostat and a time step that keeps each move under about 0.1 Å. As bonds stretch, the electrons are solved again from spin-polarised starts, and a lower state is taken. A trial near the threshold then goes back to about where that state became the lower. The energy that it still gains is added to the outward motion of the kicked atoms and their ligands. A trial ends once the leading atom has turned back, or has come clear, with whatever it carries, by 2.5 Å more than the covalent radii's sum and at least 4 Å, or by 0.8 Å less once it's over the whole slab and pulled by under 0.2 eV/Å. One that does neither in 1.6 ps or 700 steps, or that nears the slab's next image, counts as not leaving. One that is clear counts as leaving if it has energy to spare. That is its kinetic energy along the normal, less the binding that remains and the numerical drift of the total energy, of which a hot molecule, or one with atoms that weren't kicked, is charged only its rise's share. The binding comes from the slab and the fragment calculated apart, each neutral and as it stands. Kicks are tried until one that takes it off and one that doesn't lie within 6%. That assumes that a stronger kick never does less, which can fail where the atom runs into others or can take them with it. Where that seemed likely, a weaker kick was tried too.", "limits": "This is one site and one direction, and counts only the first flight. What leaves is taken to be neutral, and the electrons stay in their lowest state that was found. Their total spin is free to change, which a real flight may be too quick for, and would then cost more. There are no vibrations, which would spread the threshold, and no spin–orbit coupling, which would lower it for a heavy open-shell atom. It isn't the ion energy at which sputtering begins, since an ion passes on only part of its energy, and that has to be turned outwards.", "check_against_measurements": "Three thresholds in r²SCAN were checked against electron-beam damage. A threshold's largest part is the energy to free an atom, which was checked by 24 elements' cohesive energies, without zero-point or spin–orbit terms. In r²SCAN those are a mean of 0.36 eV (6%) off, and the differences between elements 0.51 eV (25%), of which 94% have the right sign. The three thresholds meet the marks that were set beforehand, and those differences miss theirs, of 20%. Neither check has a surface of this sort, so it's unchecked.", "slab": "C₈H₃₂O₆₄Si₃₂, over 163 Å². The slab was cut from the bulk crystal, with two sheets of tetrahedra. Its lowest layers are held at the bulk's places, and their cut bonds are capped with H. Its top was annealed with the learned potential PET-MAD-S 1.6, and r²SCAN+rVV10 then chose among several forms. Its lattice is r²SCAN+rVV10's, from our DFT code. Its free atoms were relaxed in r²SCAN in VASP, to a largest force of 0.03 eV/Å.", "threshold_in_r²SCAN": {"eV": 4.83, "between_eV": [4.701, 4.96], "found": "as the middle of those two kicks, to within 2.7%", "the_H_leaves_just_above_it_as": "H", "ratio_to_the_frozen_removal_energy": 1.04}, "the_kicked_atoms": {"about": "In r²SCAN, before the kick. Bonds are judged by distance, up to 1.25 times the covalent radii's sum, but none is counted between a compound's cations, and only one for an H on a non-metal. Bader's charges scatter by about 0.1 e between like atoms.", "kicked_mass_Da": 1.0, "depth_of_the_H_under_the_highest_atom_Å": 0.0, "bonds_to_the_rest_Å": {"H–C": [1.09]}, "Bader_charges_e": {"the_kicked_H": 0.06, "mean_of_the_atoms_that_hold_it": {"C": 0.38}}, "the_slab's_gap_on_these_k_points_eV": 6.32}, "frozen_removal_energy": {"about": "The energy to take the kicked atoms far away with every atom frozen, theirs and the slab's, as single points on the r²SCAN structure. The slab and the free atoms are each neutral, and each the lowest that a few starting spins led to. The other methods start from r²SCAN's electronic states, and only rVV10 has long-range dispersion. Nothing relaxes, so it's more than a desorption energy.", "eV": {"r²SCAN": 4.65, "r²SCAN+rVV10": 4.66, "PBEsol": 4.87, "RPBE": 4.59, "HSE06": 4.73}, "the_methods": "agree that it costs energy", "spread_eV": 0.28, "spread_%_of_r²SCAN's": 6.0, "moments_in_r²SCAN_μB": {"free H": 1, "the slab that is left": 1.0}}, "trials_in_r²SCAN": [{"kick_eV": 4.701, "outcome": "the H turned back", "after_fs": 83, "steps_calculated": 70, "highest_rise_Å": 2.53, "gained_by_changes_of_spin_state_eV": 0.01, "drift_of_the_total_energy_%_of_the_kick": 0.7}, {"kick_eV": 4.96, "outcome": "H leaves", "after_fs": 25, "steps_calculated": 34, "highest_rise_Å": 2.73, "kinetic_energy_along_the_normal_eV": 0.19, "binding_that_remains_eV": 0.02, "spare_eV": 0.15, "gained_by_changes_of_spin_state_eV": 0.01, "drift_of_the_total_energy_%_of_the_kick": 0.3}, {"kick_eV": 6.807, "outcome": "H leaves", "after_fs": 9, "steps_calculated": 26, "highest_rise_Å": 2.22, "kinetic_energy_along_the_normal_eV": 2.15, "binding_that_remains_eV": 0.09, "spare_eV": 2.05, "gained_by_changes_of_spin_state_eV": 0.02, "drift_of_the_total_energy_%_of_the_kick": 0.2}], "the_slowest_flight_that_left": {"about": "In r²SCAN, after the kick of 4.96 eV. The rise, the kinetic energy and the pull are along the normal, for the centre of mass of the kicked atoms with any ligands that hung on them, less any that have broken away. Their moment is that within the PAW spheres, which hold only part of it.", "columns": ["fs", "rise_Å", "kinetic_energy_eV", "the_cell's_potential_energy_eV", "pull_back_eV_per_Å", "moment_μB"], "rows": [[1.88, 0.53, 3.16, 1.8, 4.39, 0.0], [4.51, 1.05, 1.24, 3.62, 2.35, 0.23], [8.66, 1.56, 0.54, 4.13, 0.76, 0.33], [14.52, 2.06, 0.3, 4.27, 0.29, 0.35], [21.93, 2.56, 0.2, 4.43, 0.1, 0.37]], "hardest_pull_eV_per_Å": 4.44, "at_a_rise_of_Å": 0.44, "as_H_comes_clear": {"angle_from_the_normal_deg": 20, "kinetic_energy_of_its_sideways_motion_eV": 0.03, "kinetic_energy_of_the_slab_eV": 0.33, "largest_move_of_an_atom_of_the_slab_Å": 1.18}}, "least_energy_of_a_particle_that_could_give_the_kick": {"about": "By the kinematics of one elastic head-on collision, from the r²SCAN threshold. They hold only for one direct hit from behind the atom, as by an electron that has crossed a thin foil, and aren't thresholds for a plasma's ions.", "an_ion_eV": {"He": 7.51, "Ne": 26.7, "Ar": 50.3, "Kr": 103.0, "Xe": 160.0}, "an_electron_keV": 2.22}, "tests_of_the_method": {"The frozen removal energy in r²SCAN on a shifted 2×2 mesh": {"eV": 4.65, "difference_eV": 0.0, "difference_%": 0.0}}, "structure": {"about": "In Å, with atoms counted from 0.", "cell": [[12.857, 0.0, 0.0], [-2.052, 12.692, 0.0], [0.0, 0.0, 24.1]], "symbols": ["O", "O", "O", "O", "Si", "Si", "Si", "Si", "O", "O", "O", "O", "Si", "Si", "Si", "Si", "O", "O", "O", "O", "O", "O", "O", "O", "Si", "Si", "Si", "Si", "O", "O", "O", "O", "Si", "Si", "Si", "Si", "O", "O", "O", "O", "O", "O", "O", "O", "O", "O", "O", "O", "O", "O", "O", "O", "Si", "Si", "Si", "Si", "O", "O", "O", "O", "Si", "Si", "Si", "Si", "O", "O", "O", "O", "O", "O", "O", "O", "Si", "Si", "Si", "Si", "O", "O", "O", "O", "Si", "Si", "Si", "Si", "O", "O", "O", "O", "H", "H", "H", "H", "H", "H", "H", "H", "O", "O", "O", "O", "C", "C", "C", "C", "H", "H", "H", "H", "H", "H", "H", "H", "H", "H", "H", "H", "O", "O", "O", "O", "C", "C", "C", "C", "H", "H", "H", "H", "H", "H", "H", "H", "H", "H", "H", "H"], "positions": [[7.535, 10.621, 3.332], [5.86, 1.102, 3.332], [11.262, 7.448, 3.332], [2.133, 4.275, 3.332], [8.264, 12.061, 3.355], [6.589, 2.542, 3.355], [-0.866, 8.888, 3.355], [2.862, 5.715, 3.355], [9.266, 0.518, 3.774], [5.539, 3.691, 3.774], [10.942, 10.037, 3.774], [1.812, 6.864, 3.774], [3.929, 9.813, 3.843], [2.254, 0.294, 3.843], [7.656, 6.64, 3.843], [11.383, 3.467, 3.843], [5.402, 9.162, 3.898], [1.675, 12.335, 3.898], [9.129, 5.989, 3.898], [0.0, 2.816, 3.898], [4.058, 11.358, 4.29], [2.383, 1.84, 4.29], [7.785, 8.186, 4.29], [11.512, 5.013, 4.29], [6.907, 9.536, 4.345], [5.232, 0.017, 4.345], [10.634, 6.363, 4.345], [1.505, 3.19, 4.345], [9.48, 12.096, 4.414], [7.806, 2.577, 4.414], [0.351, 8.923, 4.414], [4.078, 5.75, 4.414], [9.104, 1.718, 4.85], [5.376, 4.891, 4.85], [10.779, 11.237, 4.85], [1.649, 8.064, 4.85], [2.95, 9.02, 4.856], [-0.778, 12.193, 4.856], [6.677, 5.847, 4.856], [10.404, 2.674, 4.856], [6.92, 10.142, 5.845], [5.245, 0.624, 5.845], [10.648, 6.97, 5.845], [1.518, 3.796, 5.845], [8.926, 1.131, 6.342], [5.196, 4.304, 6.341], [10.599, 10.65, 6.342], [1.471, 7.477, 6.342], [5.57, 8.508, 7.377], [1.842, 11.681, 7.375], [9.297, 5.335, 7.374], [0.168, 2.163, 7.377], [6.359, 9.916, 7.343], [4.684, 0.397, 7.343], [10.087, 6.743, 7.343], [0.957, 3.57, 7.343], [5.356, 11.11, 7.747], [3.68, 1.59, 7.746], [9.083, 7.937, 7.746], [-0.046, 4.764, 7.747], [9.512, 1.3, 7.843], [5.784, 4.471, 7.841], [-1.67, 10.818, 7.842], [2.057, 7.645, 7.842], [10.972, 0.628, 7.974], [7.244, 3.799, 7.967], [-0.21, 10.146, 7.97], [3.518, 6.973, 7.973], [2.203, 9.205, 8.237], [-1.525, 12.377, 8.237], [5.929, 6.031, 8.236], [9.657, 2.859, 8.237], [5.034, 7.367, 8.381], [1.306, 10.541, 8.38], [8.76, 4.195, 8.378], [12.489, 1.022, 8.382], [7.57, 9.943, 8.413], [5.894, 0.424, 8.413], [11.296, 6.769, 8.413], [2.168, 3.597, 8.413], [5.153, 12.285, 8.846], [3.479, 2.765, 8.846], [8.881, 9.111, 8.846], [-0.249, 5.938, 8.846], [8.503, 0.563, 8.861], [4.777, 3.734, 8.861], [10.179, 10.08, 8.861], [1.049, 6.909, 8.861], [8.755, 12.333, 2.0], [7.08, 2.814, 2.0], [-0.375, 9.16, 2.0], [3.353, 5.987, 2.0], [3.405, 9.703, 2.474], [1.73, 0.184, 2.474], [7.132, 6.53, 2.474], [10.859, 3.357, 2.474], [5.142, 7.938, 9.894], [1.412, 11.113, 9.892], [8.864, 4.768, 9.89], [-0.259, 1.592, 9.894], [5.432, 7.144, 11.044], [1.698, 10.319, 11.044], [9.142, 3.973, 11.043], [0.03, 0.797, 11.045], [2.656, 9.806, 10.927], [0.992, 0.291, 10.928], [6.393, 6.634, 10.926], [10.102, 3.462, 10.933], [5.487, 7.815, 11.903], [1.754, 10.991, 11.902], [9.19, 4.645, 11.902], [0.08, 1.468, 11.905], [12.1, 0.054, 11.215], [8.35, 3.234, 11.211], [0.906, 9.582, 11.218], [4.644, 6.403, 11.218], [4.897, 11.734, 10.342], [3.222, 2.214, 10.342], [8.625, 8.56, 10.342], [-0.504, 5.387, 10.342], [5.879, 11.084, 11.156], [4.204, 1.565, 11.156], [9.607, 7.911, 11.156], [0.479, 4.739, 11.156], [6.066, 10.07, 10.795], [4.392, 0.551, 10.795], [9.795, 6.898, 10.796], [0.668, 3.726, 10.795], [6.82, 11.644, 11.159], [5.145, 2.126, 11.16], [10.548, 8.472, 11.16], [1.42, 5.301, 11.159], [5.484, 11.043, 12.173], [3.809, 1.524, 12.173], [9.212, 7.871, 12.174], [0.085, 4.699, 12.173]], "held_atoms": [0, 1, 2, 3, 4, 5, 6, 7, 8, 9, 10, 11, 12, 13, 14, 15, 16, 17, 18, 19, 20, 21, 22, 23, 24, 25, 26, 27, 28, 29, 30, 31, 88, 89, 90, 91, 92, 93, 94, 95], "kicked_atoms": [132], "direction_of_the_kick": [0, 0, 1], "moves_of_over_0.2_Å_by_the_end_of_the_trial_at_4.96_eV": {"H 124": [-0.59, 0.19, 1.01], "H 128": [-0.27, 0.12, 0.62], "H 132": [0.55, 0.1, 2.73]}}, "run_times": ["r²SCAN relaxation in VASP (136 atoms): 766 s on 32 vCPUs (AMD EPYC).", "single point in VASP (r²SCAN), 6 runs (135 to 136 atoms): 111 to 698 s each on 32 vCPUs (AMD EPYC, Intel Xeon).", "single points of a free atom or molecule in VASP, in several spin states (r²SCAN) (1 atoms): 19 s on 16 vCPUs (Intel Xeon).", "a leg of a r²SCAN trajectory in VASP, 4 runs (136 atoms): 1,155 to 4,607 s each on 32 vCPUs (AMD EPYC).", "single points in VASP (r²SCAN, r²SCAN+rVV10, PBEsol, RPBE), 2 runs (135 to 136 atoms): 167 to 256 s each on 32 vCPUs (AMD EPYC, Intel Xeon).", "single points of a free atom or molecule in VASP, in several spin states (r²SCAN, r²SCAN+rVV10, PBEsol, RPBE) (1 atoms): 44 s on 16 vCPUs (Intel Xeon).", "r²SCAN single point in VASP, with Bader's charges by critic2 (136 atoms): 131 s on 32 vCPUs (AMD EPYC).", "single points in VASP (r²SCAN, HSE06), 2 runs (135 to 136 atoms): 423 to 768 s each on 32 vCPUs (AMD EPYC, Intel Xeon).", "single points of a free atom or molecule in VASP, in several spin states (r²SCAN, HSE06) (1 atoms): 64 s on 16 vCPUs (AMD EPYC)."]}